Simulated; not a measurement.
{"step": "CH3C(CH)CH2* → CH3CCH* + CH2*", "face": "Cu(111)", "about": "Part of a network of reactions for the thermal atomic layer deposition of Cu on itself. The slab was cut from the crystal at rev-vdW-DF2's lattice (a = 3.608 Å), and is 6.2 Å thick, with its lowest 50% of atoms held. In rev-vdW-DF2's tests of this slab with Cl, CO and an adatom, a finer k-mesh than the energies' moved an energy of adsorption by up to 0.02 eV (1.4%), a wider cell (where the site was the same) by 0.03 eV (2.2%), and more held layers by 0.04 eV (3.0%), where the percentages are of those energies' mean size.", "method": "Plane-wave PAW DFT in our DFT code. rev-vdW-DF2 made the structures and vibrations, from starts that learned potentials proposed, and r²SCAN+rVV10, optB88-vdW and RPBE are single points on those structures. optB88-vdW is close kin to rev-vdW-DF2, so their agreement shows little, and RPBE has no dispersion, so it binds large fragments too weakly. A star marks what is adsorbed. Each fragment is alone in its cell on a clean face, where a film that grows is crowded and rough. Energies are electronic, with no zero-point energy unless they say so. The slab is Cu64, with its lowest 32 atoms held, in a cell of 0.90 nm² by 22.5 Å, with a dipole correction. Its k-mesh is 2×2 shifted for structures and 4×4 shifted for energies, which are extrapolated from a Gaussian smearing of 0.2 eV. Each energy had a search for lower electronic states. rev-vdW-DF2's also tested for a magnet, and the other methods have spin only where it found one. Wavenumbers are with the slab held still, so by the reduced mass the stretch of a bond to one of its atoms is too low, by up to about half where that atom is much the lighter. Reactants and products are each at their lowest found, and apart, from runs that aren't among those timed here. Atoms count as bonded within 1.22 times the sum of their covalent radii plus 0.1 Å, and hollows of different stacking aren't told apart.", "search": "The learned potential PET-MAD began 18 scans and 40 guesses with the bonds half made, and refined the lowest, which it also tried at 24 other places. Another learned potential climbed from 32 copies of the lowest tops. DFT tried 1 of the lowest paths, and a lower one may exist. Moves between sites and conformers are taken to be faster than the step. One calculator jumped between all these structures, which is the likely cause of any warning on its trajectory's energy.", "known_errors": ["Against 15 barriers of small molecules on Ru, Rh, Ir and NiAl, derived from measurements (three are those of functionals that match molecular beams, one of them RPBE), the mean absolute error was 0.41 eV (46% of the mean size) in rev-vdW-DF2, 0.50 (55%) in r²SCAN+rVV10, 0.35 (39%) in optB88-vdW and 0.16 (18%) in RPBE. On average rev-vdW-DF2 put the 7 from the gas 0.56 eV (77%) too low, the 5 splittings on the surface 0.29 eV (31%) too low and the 3 recombinations 0.28 eV (22%) too high. In rev-vdW-DF2, 29 differences between them of over 0.2 eV (0.87 on average) were 58% off, and 86% had the right sign. So rev-vdW-DF2 missed our pass mark (0.2 eV and 25%, with differences under 50% off and 85% right in sign). RPBE met it. Trends between faces are barely tested. No measured case had a halogen, a precursor or a large ligand, or was on Mo or a silicide.", "A random 162 steps were searched again on PET-MAD alone, about three times as hard and from another seed. In rev-vdW-DF2 its top was over 0.1 eV lower (about 14% of a typical barrier) in 24, and that much higher in 11. Only 10 of the lower ones were converged saddles that lead to the products, and those were at most 0.5 eV lower.", "As a test of the program alone, VASP made r²SCAN+rVV10 single points on the same structures for 1099 steps of smaller fragments without spin. Its barriers differed from our DFT code's by a mean 0.004 eV (0.6% of their mean size), and by at most 0.03."], "outcome": "The top is a saddle that was converged on DFT's forces, with a negative curvature along its mode. DFT relaxations from its two sides gave the structures before and after it. Those could stop at 0.05 eV/Å, so either may be a shelf and no true minimum.", "top_above_the_reactants_eV": {"rev-vdW-DF2": 1.51, "r²SCAN+rVV10": 1.52, "optB88-vdW": 1.53, "RPBE": 1.59, "range": "0.08 eV, 5% of their mean size (0.02 eV without RPBE)"}, "reaction_energy_eV": {"rev-vdW-DF2": 1.06, "r²SCAN+rVV10": 0.94, "optB88-vdW": 1.1, "RPBE": 1.09, "range": "0.16 eV, 15% of their mean size (0.16 eV without RPBE)", "signs": "agree"}, "rates": {"about": "By transition-state theory, at kT/h over the highest in free energy of the top and the two sides, with no tunnelling, diffusion or count of equivalent paths. Where two fragments meet, a constant is per site, and is to be multiplied by both coverages. The adsorbate's atoms vibrate harmonically on a rigid slab, with imaginary modes and those under 50 cm⁻¹ raised to that, which understates the entropy of what is loosely bound.", "°C": [200, 300, 400], "forward": {"rev-vdW-DF2_zero_point_change_to_the_top_eV": -0.1, "rev-vdW-DF2_prefactor_over_the_top_at_300_°C_per_s": "6.1e+12", "log10_rate_constant_per_s": {"rev-vdW-DF2": [-2.4, 0.4, 2.3], "r²SCAN+rVV10": [-2.4, 0.3, 2.3], "optB88-vdW": [-2.5, 0.2, 2.2], "RPBE": [-3.1, -0.3, 1.7], "range": [0.7, 0.7, 0.6], "range_without_RPBE": [0.1, 0.2, 0.1]}}, "backward": {"rev-vdW-DF2_zero_point_change_to_the_top_eV": 0.04, "rev-vdW-DF2_prefactor_over_the_top_at_300_°C_per_s": "1.2e+12", "log10_rate_constant_per_s": {"rev-vdW-DF2": [6.9, 7.8, 8.4], "r²SCAN+rVV10": [5.6, 6.7, 7.5], "optB88-vdW": [7.2, 8.0, 8.6], "RPBE": [6.4, 7.4, 8.0], "range": [1.6, 1.3, 1.1], "range_without_RPBE": [1.6, 1.3, 1.1]}}}, "in_rev-vdW-DF2": {"apart": {"CH3C(CH)CH2*": "C to 3 Cu; C to 1 Cu (×2)", "CH2*": "C to 3 Cu", "CH3CCH*": "C to 3 Cu (×2)"}, "along_the_path": {"before": {"eV_against_the_top_on_the_structures_mesh": -1.53, "parting_C3–C4_Å": 1.46, "bonded": "C to 3 Cu; C to 1 Cu; C to 2 Cu"}, "top": {"eV_against_the_top_on_the_structures_mesh": 0.0, "parting_C3–C4_Å": 2.28, "bonded": "C to 2 Cu (×2); C to 3 Cu"}, "after": {"eV_against_the_top_on_the_structures_mesh": -0.14, "parting_C3–C4_Å": 2.95, "bonded": "C to 3 Cu (×2); C to 2 Cu"}}, "at_the_top": {"bonds_to_the_slab_Å": {"C1–Cu(s)": [1.97, 2.1], "C3–Cu(s)": [1.99, 2.26], "C4–Cu(s)": [1.96, 2.1, 2.15]}, "own_bonds_Å": {"C1–C3": 1.37, "C3–C7": 1.5}, "bader_charge_e": -0.8, "bader_charges_e": {"C1": -0.34, "C3": -0.22, "C4": -0.47, "C7": 0.04}, "work_function_eV": {"clean": 5.02, "with_it": 4.27}, "d_band_centre_of_the_bonded_atoms_when_clean_eV": -2.44, "largest_move_of_a_slab_atom_Å": 0.17, "wavenumbers_cm-1": "244i 116 128 133 186 254 284 356 370 433 473 546 694 728 812 921 976 977 1083 1310 1339 1365 1414 1428 2913 2921 2965 2969 2980 3007", "structure_Å": "C1 0.00 0.00 1.59; H2 0.60 -0.48 2.38; C3 -1.35 0.17 1.78; C4 -1.97 2.34 1.49; H5 -1.03 2.52 2.05; H6 -2.79 2.44 2.22; C7 -2.14 -0.24 2.99; H8 -3.23 -0.17 2.83; H9 -1.91 -1.29 3.26; H10 -1.88 0.40 3.85; Cu(s) -0.81 -1.23 0.09; Cu(s) 0.63 1.03 0.04; Cu(s) -2.14 0.94 0.13; Cu(s) -3.30 3.24 0.07; Cu(s) -0.80 3.27 0.03"}}, "run_times": ["a search for a fragment's poses with the learned potential PET-MAD (74 atoms): 526 s on 16 vCPUs (Intel Xeon).", "a search for a step's saddles with the learned potential PET-MAD (74 atoms): 690 s on 16 vCPUs (Intel Xeon).", "rev-vdW-DF2 search for a saddle and its ends in our DFT code, with the learned potential PET-MAD choosing the steps (74 atoms): 266 s on 16 vCPUs (AMD EPYC).", "rev-vdW-DF2 relaxation of a slab in our DFT code (64 atoms): 33 s on 16 vCPUs (AMD EPYC).", "rev-vdW-DF2 single point on a slab in our DFT code, with a search for lower electronic states, 3 runs (64 to 74 atoms): 61 to 658 s each on 16 vCPUs (AMD EPYC, Intel Xeon).", "r²SCAN+rVV10 single point on a slab in our DFT code, with a search for lower electronic states, 2 runs (64 to 74 atoms): 156 to 271 s each on 16 vCPUs (AMD EPYC).", "optB88-vdW single point on a slab in our DFT code, with a search for lower electronic states, 2 runs (64 to 74 atoms): 51 to 188 s each on 16 vCPUs (AMD EPYC, Intel Xeon).", "RPBE single point on a slab in our DFT code, with a search for lower electronic states, 2 runs (64 to 74 atoms): 42 to 68 s each on 16 vCPUs (AMD EPYC).", "searches for saddles and their ends with a learned potential, and not DFT (74 atoms): 22 s on one shared H100.", "rev-vdW-DF2 force constants of an adsorbate by finite differences in our DFT code, 2 runs (74 atoms): 294 to 1,061 s each on 16 vCPUs (AMD EPYC, Intel Xeon)."]}